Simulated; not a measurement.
{"formula": "CeMn3Cr4O12", "space_group": "Im-3", "property": "refractive index and optical absorption", "method": {"name": "r²SCAN+U by independent particles, moved to HSE06's gap, without excitons, local fields, phonons or spin–orbit coupling", "program": "dft", "known_error": "We have no test on magnets, and in our tests on 54 other crystals with direct gaps over 1.2 eV, it missed the refractive index measured below the gap by 3% on average."}, "notes": ["Spin–orbit coupling, which is left out, splits a partly filled f shell, and may change the gap and this spectrum markedly.", "HSE06 can hold up moments and open a false gap in a compound that is really a metal, as many with one d electron or a mixed valence are.", "The onsets share the error of HSE06's gap. In our tests on 44 magnetic insulators of 3d metals, HSE06 missed the measured gap, mostly an edge of absorption, by 0.7 eV on average, and was usually too wide.", "The remaining notes are on the crystal's structure and ground state.", "In our tests on oxides, the gap in r²SCAN with a U missed measured ones by 0.5 eV on average, and was about as often too wide as too narrow.", "r²SCAN+U can choose the wrong magnetic order, or give one to a crystal that really has none."], "caution": "Some of these results are doubtful; see the notes after them.", "values": {"refractive_index_at_long_wavelengths": 2.29, "electronic_permittivity": 5.26, "refractive_index_at_589_nm": 2.39, "abbe_number": null, "onset_of_direct_absorption_at_1_per_μm_eV": 3.21, "onset_above_band_gap_eV": 0.92, "onset_of_direct_absorption_at_10_per_μm_eV": 3.67, "direct_absorption_at_589_nm_per_μm": 0, "efficiency_of_an_ideal_solar_cell_0.5_μm_thick_by_direct_absorption_percent": 2.1}, "structure": {"cell": {"a": 7.411}, "sites": [["Ce", "2a", 0, 0, 0], ["Mn", "6b", 0, 0.5, 0.5], ["Cr", "8c", 0.25, 0.25, 0.25], ["O", "24g", 0, 0.1762, 0.3083]], "relaxed_in": "r²SCAN+U (U = 1 eV on Ce, 1.7 eV on Mn and 1 eV on Cr)", "starting_structure": "a calculated one from the Open Quantum Materials Database"}, "ground_state": {"method": "r²SCAN+U", "program": "dft", "energy_above_hull_meV_per_atom": 13, "magnetic_order": "ferrimagnetic"}, "notes_on_the_results": {"notes": ["Every transition is moved up by 1.51 eV, which makes the least direct gap 2.98 eV, as in HSE06. The band gap in HSE06 is 2.30 eV, and without a phonon or the flip of a spin nothing is absorbed between the two.", "The transition across r²SCAN+U's least direct gap, at Γ, is weak: its Kane energy 2|p|²/m is 0.01 eV, as a mean over polarisations. That is summed over the 6 transitions within about 0.03 eV of the lowest. The first transition at that point whose mean Kane energy is 1 eV or more lies 2.59 eV higher.", "Up to 10 eV, the mean ε₂, smoothed, has peaks of 4.0 at 4.0 eV, 2.1 at 4.9 eV, 7.0 at 7.4 eV and 5.3 at 8.7 eV.", "The index rises by 0.0834 from 656 to 486 nm, for an Abbe number of 16.7, which doesn't count, since with the flip of a spin the crystal could absorb some of that light across its band gap.", "Sunlight (AM1.5G) offers 9.0 mA/cm² above the band gap of 2.30 eV, of which a film 500 nm thick on a mirror, with no reflection at its front, absorbs 1.2 by direct transitions. With only the radiative loss of a perfect absorber with that gap, a film's efficiency would be 2.1%. That is as uncertain as the absorption near the edge.", "The shift exceeds the gap that it corrects, so the strength of the absorption near the edge is uncertain. Where that absorption is strong, the index is uncertain too, even at long wavelengths. In a magnet one shift for all transitions is crude, and those within an ion's own shell, which colour many such crystals, are missing. r²SCAN+U misplaces the f levels of Ce, so the transitions from or to them are unreliable."]}, "run_times": {"this_property": ["HSE06 single point (20 atoms, 32 k-points, spin-polarised): 1.8 min on 16 vCPUs (AMD EPYC).", "r²SCAN+U single point with independent-particle optics, 2 runs (20 atoms, 8×8×8 k-mesh, spin-polarised): 51 s (1 k-point for the optics, 72 empty bands) and 11 min (97 empty bands) on 16 vCPUs (AMD EPYC).", "Together these used 3.6 vCPU-hours."]}}